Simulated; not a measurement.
{"title": "Dissociative adsorption, on bare Ru(0001): H₂O dissociates at a bond to H", "sort": "dissociative adsorption", "process": "Steps of this sort occur in chemical vapour and atomic layer deposition. These molecules and this surface are one of many combinations that were calculated for comparison, and need not be a working process.", "equation": "H₂O → OH* + H*", "notation": "A star marks what is bound to the surface.", "surface": "bare Ru(0001)", "molecules": ["H₂O, water"], "series": [{"series": "on several surfaces: H₂O dissociates at a bond to H", "what_changes": "the surface", "here": "bare Ru(0001)"}, {"series": "on bare Ru(0001): HY dissociates at a bond to H", "what_changes": "the molecule HY", "here": "H₂O"}], "method": {"slab": "The slab was cut from the bulk crystal, with 4 atomic layers. The lowest 2 are held at the bulk's places. The cell has r²SCAN+rVV10's own lattice constants. For this record DFT relaxed all but the 32 held atoms of the slab's 64 (Ru₆₄), in a periodic cell of 10.79 by 10.79 Å at 120° (1.01 nm²) that is 22.5 Å high.", "dft": "Plane-wave PAW DFT in our DFT code, with a cutoff of 540 eV (around which the plane waves fade out), a 3×3 mesh of k-points shifted from Γ by 0.5 and 0.5 of a step, Gaussian smearing of 0.2 eV and a dipole correction. Each gas is one molecule in a box, at the same cutoff. Structures were converged on r²SCAN+rVV10's own forces, to 0.03 eV/Å unless a doubt says otherwise, by our optimiser, in which a learned potential only chooses the next point. Each energy is then a single point with a search for lower electronic states, magnetic ones included. The values in rev-vdW-DF2 and RPBE are such single points on r²SCAN+rVV10's structures, and not those methods' own minima or saddles. RPBE has no dispersion term, so can put a state that dispersion binds, as it does a large adsorbed molecule, far too high.", "search": "Paths were searched with the potential PET-MAD (PET-MAD-S 1.6, learned from r²SCAN without spin), with D3(BJ) added. From 3 choices of reacting atoms it relaxed 201 poses with the bonds half made, tried to climb from 13 of them to saddles, and drove the bonds from 20 other starts, and found 33 paths, repeats included. The choices were of these sorts: over one Ru atom; with the molecule's H brought to a Ru atom bonded to nine Ru, and its O to a Ru atom bonded to nine Ru. A second learned potential made 136 further searches for saddles and relaxed 200 poses of the adsorbed gas. The path that is given began as the second potential's proposal. 5 of the lowest paths were then tried in DFT. The record gives one that runs downhill from the gas if there is one, and otherwise the lowest, preferring those without side reactions. Each saddle has a negative curvature in DFT, and was followed down on both sides. A lower path, or another reaction altogether, may exist. Any barrier between the gas and the path's start wasn't searched for in DFT.", "zero_point_terms": "They are harmonic, from the vibrations of 5 atoms at and around the reacting bonds, with all the others held. Each is for r²SCAN+rVV10's own states, and needn't suit a method whose value is between others.", "warnings": "The optimiser's points go through the program's interface for dynamics, which can warn of a trajectory's energy whenever the search jumps to an unrelated structure. A real change of electronic state at a given structure shows against its single point, and is then listed as a doubt."}, "known_errors": ["This sort of step missed our check against measurements. Against 10 barriers from the gas to the dissociation of H₂, CH₄ and NH₃ on elemental metals, derived from experiments, r²SCAN+rVV10 was off by 0.34 eV on average (55% of their mean size), and too low in 9. Of 24 differences over 0.3 eV between those cases, r²SCAN+rVV10 had the right sign in 24, and was off by 0.26 eV (35%) on average. Most of the references are for a rigid face, where ours relaxes. That of H₂ on Ru is on the way in from the gas, where ours is a later saddle. No precursor was checked.", "In 97 random steps of this kind, searched with one potential, a second search with twice the tries found a path more than 0.1 eV lower, or one with no barrier, in 16, where barriers averaged 0.9 eV. Three slower ones hadn't ended, and neither search can find a mechanism that wasn't among its routes.", "On our structures, mostly of non-metals, VASP's single points repeated 133 of r²SCAN+rVV10's barriers to 0.008 eV on average (1% of their mean size), and 159 reaction energies to 0.012 eV (1%). A finer k-mesh moved such values by under 0.01 eV on average (under 1%), and by 0.17 eV at most.", "Energies are electronic ones, extrapolated to no smearing, with no zero-point, thermal or entropy terms and no spin–orbit coupling. They hold for this slab and coverage, and the slab's size wasn't varied for this case."], "reacting_bonds": {"site_and_mechanism": "with the molecule's H brought to a Ru atom bonded to nine Ru, and its O to a Ru atom bonded to nine Ru", "bonds_to_break": ["H66–O65"], "pairs_that_the_search_drew_together": ["H66–Ru55", "O65–Ru51"]}, "outcome": "One saddle was found on the path.", "values": [{"quantity": "barrier", "definition": "The energy of the saddle less that of the path's start.", "eV": {"r²SCAN+rVV10": 0.88, "rev-vdW-DF2": 0.81, "RPBE": 0.89}, "agreement": "The slab's 2 methods with dispersion span 0.07 eV, or 8% of r²SCAN+rVV10's value.", "zero_point_term_to_add_eV": {"r²SCAN+rVV10": -0.22}}, {"quantity": "saddle's energy from the gas", "definition": "The energy of the saddle less that of the reactants apart. It's negative where the saddle lies below the gas's level.", "eV": {"r²SCAN+rVV10": 0.14, "rev-vdW-DF2": 0.21, "RPBE": 0.74}, "agreement": "The slab's 2 methods with dispersion agree on the sign, and span 0.07 eV, or 50% of r²SCAN+rVV10's value. RPBE, without dispersion, has the same sign as r²SCAN+rVV10.", "zero_point_term_to_add_eV": {"r²SCAN+rVV10": -0.14}}, {"quantity": "reverse barrier", "definition": "The energy of the saddle less that of the path's end.", "eV": {"r²SCAN+rVV10": 1.26, "rev-vdW-DF2": 1.12, "RPBE": 1.03}, "agreement": "The slab's 2 methods with dispersion span 0.14 eV, or 11% of r²SCAN+rVV10's value.", "zero_point_term_to_add_eV": {"r²SCAN+rVV10": -0.08}}, {"quantity": "adsorption energy", "definition": "The energy of the path's start less that of the reactants apart. It's negative where the gas binds, before it reacts. Only places near the reacting sites were searched.", "eV": {"r²SCAN+rVV10": -0.74, "rev-vdW-DF2": -0.6, "RPBE": -0.15}, "agreement": "The slab's 2 methods with dispersion agree on the sign, and span 0.14 eV, or 19% of r²SCAN+rVV10's value. RPBE, without dispersion, has the same sign as r²SCAN+rVV10.", "zero_point_term_to_add_eV": {"r²SCAN+rVV10": 0.08}}, {"quantity": "reaction energy", "definition": "The energy of the path's end less that of the reactants apart. It's negative where the step releases energy. The product is the minimum in which this path ends, and may not be the lowest.", "eV": {"r²SCAN+rVV10": -1.12, "rev-vdW-DF2": -0.9, "RPBE": -0.29}, "agreement": "The slab's 2 methods with dispersion agree on the sign, and span 0.22 eV, or 20% of r²SCAN+rVV10's value. RPBE, without dispersion, has the same sign as r²SCAN+rVV10.", "zero_point_term_to_add_eV": {"r²SCAN+rVV10": -0.06}}, {"quantity": "reaction energy to the lowest product found", "definition": "The same equation's energy, to the lowest product of a separate search over sites and conformers, which a learned potential proposed and DFT relaxed. No path to that product was calculated. This case's series take this value. Its route or site, before it relaxed: over one Ru atom. In it O65 is bonded to H67, Ru56, Ru51 and Ru52; H66 is bonded to Ru55, Ru54 and Ru59.", "eV": {"r²SCAN+rVV10": -1.33, "rev-vdW-DF2": -1.11, "RPBE": -0.43}, "agreement": "The slab's 2 methods with dispersion agree on the sign, and span 0.22 eV, or 17% of r²SCAN+rVV10's value. RPBE, without dispersion, has the same sign as r²SCAN+rVV10."}], "rate_constants": {"about": "log₁₀ of rates in s⁻¹ over one saddle at one site, by harmonic transition-state theory. Each takes its method's energies, and r²SCAN+rVV10's quantum vibrations of the atoms that the zero-point terms cover, with those under 50 cm⁻¹ raised to that. The spread is that of the methods with dispersion. It isn't the whole error, since tunnelling, other paths, anharmonic motion and the other atoms' entropy are left out. None is given where a barrier is too low for the theory, or from a molecule that the method binds by under 3kT. They haven't been checked against measurements, and aren't rates of growth or etching.", "tables": [{"of": "From the gas over the saddle. It's for a free site and an ideal gas at 1 Torr, and holds while adsorbed molecules mostly desorb again. None is given where they would mostly fill the site.", "rates": [{"celsius": 100, "log10_per_second": {"r²SCAN+rVV10": 2.6, "rev-vdW-DF2": 1.6, "RPBE": -5.5}, "spread_in_decades": 1.0}, {"celsius": 200, "log10_per_second": {"r²SCAN+rVV10": 2.6, "rev-vdW-DF2": 1.8, "RPBE": -3.8}, "spread_in_decades": 0.8}, {"celsius": 300, "log10_per_second": {"r²SCAN+rVV10": 2.6, "rev-vdW-DF2": 2.0, "RPBE": -2.6}, "spread_in_decades": 0.6}, {"celsius": 400, "log10_per_second": {"r²SCAN+rVV10": 2.7, "rev-vdW-DF2": 2.1, "RPBE": -1.8}, "spread_in_decades": 0.6}]}, {"of": "From the path's start over the saddle. The molecule can desorb instead, so this doesn't rank gases by how readily they react.", "rates": [{"celsius": 100, "log10_per_second": {"r²SCAN+rVV10": 3.4, "rev-vdW-DF2": 4.3, "RPBE": null}, "spread_in_decades": 0.9}, {"celsius": 200, "log10_per_second": {"r²SCAN+rVV10": 5.3, "rev-vdW-DF2": 6.0, "RPBE": null}, "spread_in_decades": 0.7}, {"celsius": 300, "log10_per_second": {"r²SCAN+rVV10": 6.6, "rev-vdW-DF2": 7.2, "RPBE": null}, "spread_in_decades": 0.6}, {"celsius": 400, "log10_per_second": {"r²SCAN+rVV10": 7.5, "rev-vdW-DF2": 8.0, "RPBE": null}, "spread_in_decades": 0.5}]}, {"of": "Backwards from the path's end over the saddle.", "rates": [{"celsius": 100, "log10_per_second": {"r²SCAN+rVV10": -3.0, "rev-vdW-DF2": -1.1, "RPBE": 0.2}, "spread_in_decades": 1.9}, {"celsius": 200, "log10_per_second": {"r²SCAN+rVV10": 0.5, "rev-vdW-DF2": 2.0, "RPBE": 3.0}, "spread_in_decades": 1.5}, {"celsius": 300, "log10_per_second": {"r²SCAN+rVV10": 2.8, "rev-vdW-DF2": 4.0, "RPBE": 4.8}, "spread_in_decades": 1.2}, {"celsius": 400, "log10_per_second": {"r²SCAN+rVV10": 4.4, "rev-vdW-DF2": 5.4, "RPBE": 6.1}, "spread_in_decades": 1.0}]}]}, "states": {"about": "All of these are r²SCAN+rVV10's, unless a key names another method. An atom's number is its place in the cell, and a bonded neighbour is any atom within about 1.3 times the sum of the covalent radii, which at a saddle can be a mere contact. Energies count from the surface before the step, with any arriving gas far away. An imaginary wavenumber is from DFT's curvature along a direction that the optimiser's model gave, so its size is a lower limit. Stiff vibrations are the harmonic ones above 1300 cm⁻¹, of the atoms around the reacting bonds alone. Where a molecule has no bound empty level, its LUMO is a state of its box. A d band's centre is taken from 10 eV below the Fermi level to 5 eV above. The dipole is the whole cell's, and is positive where its positive end is on top.", "in_order": [{"state": "the surface before the step", "is": "a minimum", "bonded_neighbours_Å": {"Ru51": "9 Ru at 2.57 to 2.70", "Ru55": "9 Ru at 2.57 to 2.70"}, "bader_charges_e": {"Ru51": -0.06, "Ru55": -0.06}, "work_function_eV": 5.15, "d_band_centres_from_the_fermi_level_eV": {"Ru51": -1.65, "Ru55": -1.65}, "dipole_e_Å": 0.02}, {"state": "the arriving gas", "is": "a molecule of H₂O", "lengths_Å": {"H66–O65": 0.96}, "stiff_vibrations_per_cm": [1642, 3811, 3913], "bonded_neighbours_Å": {"O65": "H66 0.96, H67 0.96", "H66": "O65 0.96"}, "bader_charges_e": {"O65": -1.13, "H66": 0.57}, "homo_lumo_gap_eV": {"r²SCAN+rVV10": 7.22}}, {"state": "the path's start", "is": "a minimum", "energy_eV": -0.74, "lengths_Å": {"H66–O65": 0.97, "H66–Ru55": 3.21, "O65–Ru51": 2.26}, "stiff_vibrations_per_cm": [1590, 3653, 3752], "bonded_neighbours_Å": {"Ru51": "O65 2.26, 9 Ru at 2.60 to 2.73", "Ru55": "9 Ru at 2.55 to 2.73", "O65": "H66 0.97, H67 0.97, Ru51 2.26", "H66": "O65 0.97"}, "bader_charges_e": {"Ru51": 0.11, "Ru55": -0.1, "O65": -1.16, "H66": 0.6, "sum over the atoms from the gas": 0.03}, "work_function_eV": 4.62, "dipole_e_Å": 0.32}, {"state": "the saddle", "is": "a saddle", "energy_eV": 0.14, "lengths_Å": {"H66–O65": 1.44, "H66–Ru55": 1.93, "O65–Ru51": 2.08}, "imaginary_wavenumber_per_cm": 1194, "stiff_vibrations_per_cm": [3709], "bonded_neighbours_Å": {"Ru51": "O65 2.08, 9 Ru at 2.59 to 2.75", "Ru55": "H66 1.93, 9 Ru at 2.56 to 2.76", "O65": "H67 0.97, Ru51 2.08", "H66": "Ru55 1.93, Ru56 2.00"}, "bader_charges_e": {"Ru51": 0.23, "Ru55": -0.04, "O65": -1.04, "H66": 0.09, "sum over the atoms from the gas": -0.39}, "work_function_eV": 5.07, "dipole_e_Å": 0.06, "other_bonds_since_the_reactants": "Ru56–H66 formed"}, {"state": "the path's end", "is": "a minimum", "energy_eV": -1.12, "lengths_Å": {"H66–O65": 2.96, "H66–Ru55": 1.87, "O65–Ru51": 2.13}, "stiff_vibrations_per_cm": [3718], "bonded_neighbours_Å": {"Ru51": "H66 1.89, O65 2.13, 9 Ru at 2.61 to 2.78", "Ru55": "H66 1.87, 9 Ru at 2.58 to 2.78", "O65": "H67 0.97, Ru63 2.10, Ru51 2.13", "H66": "Ru55 1.87, Ru51 1.89, Ru56 1.89"}, "bader_charges_e": {"Ru51": 0.24, "Ru55": 0.02, "O65": -1.09, "H66": -0.27, "sum over the atoms from the gas": -0.78}, "work_function_eV": 4.95, "dipole_e_Å": 0.13, "other_bonds_since_the_reactants": "Ru51–H66, Ru56–H66 and Ru63–O65 formed"}]}, "structures": {"about": "Positions in Å of the reacting groups and the atoms that hold them, with the vacuum along +z. The slab is periodic in its plane, so two bonded atoms may be printed a cell apart. The minima and saddles are r²SCAN+rVV10's.", "the path's start": "Ru51 -1.36 5.46 12.34; Ru55 1.37 5.45 12.30; Ru56 0.01 7.81 12.30; Ru63 -4.07 5.45 12.30; O65 -1.35 5.45 14.60; H66 -0.52 5.90 14.85; H67 -1.22 4.52 14.84", "the saddle": "Ru51 -1.36 5.45 12.33; Ru55 1.39 5.47 12.33; Ru56 0.03 7.82 12.32; Ru63 -4.07 5.45 12.30; O65 -0.96 5.83 14.34; H66 0.18 6.29 13.59; H67 -0.66 5.03 14.79", "the path's end": "Ru51 -1.41 5.44 12.38; Ru55 1.38 5.43 12.33; Ru56 0.01 7.82 12.32; Ru63 -4.02 5.44 12.33; O65 -2.77 5.51 14.01; H66 0.02 6.23 13.35; H67 -2.80 4.75 14.60"}, "run_times": ["search for the step's paths with the learned potential PET-MAD and D3(BJ) (67 atoms): 583 s on 16 vCPUs (AMD EPYC).", "first guesses at the step's saddles with the learned potential PET-MAD and D3(BJ) (67 atoms): 126 s on 16 vCPUs (Intel Xeon).", "searches for saddles and their ends with a learned potential, and not DFT, 3 runs (67 atoms): 7 to 83 s each on one shared H100.", "turning groups about their bonds, with no energies: 1 s on 4 vCPUs (AMD EPYC).", "relaxations with a learned potential, and not DFT, 2 runs (67 atoms): 12 to 36 s each on one shared H100.", "checks of the proposed structures with the learned potential PET-MAD and D3(BJ), 2 runs (67 atoms): 22 to 53 s each on 8 vCPUs (AMD EPYC, Intel Xeon).", "r²SCAN+rVV10 relaxation in our DFT code, with the learned potential PET-MAD choosing the steps, 7 runs (64 to 67 atoms): 93 to 1,091 s each on 16 vCPUs (AMD EPYC, Intel Xeon).", "r²SCAN+rVV10 single point in our DFT code, with a search for lower electronic states, 10 runs (64 to 67 atoms): 446 to 1,467 s each on 16 vCPUs (AMD EPYC, Intel Xeon, Intel Xeon 6975P-C).", "r²SCAN+rVV10 relaxation of a molecule in our DFT code, with the learned potential PET-MAD choosing the steps (3 atoms): 12 s on 8 vCPUs (AMD EPYC).", "r²SCAN+rVV10 single point of a molecule in our DFT code, with a search for lower electronic states (3 atoms): 15 s on 8 vCPUs (AMD EPYC).", "r²SCAN+rVV10 search for saddles and their ends in our DFT code, with the learned potential PET-MAD choosing the steps (67 atoms): 7,517 s on 16 vCPUs (Intel Xeon).", "search for the lowest product with the learned potential PET-MAD and D3(BJ) (67 atoms): 196 s on 16 vCPUs (AMD EPYC).", "rev-vdW-DF2 single point in our DFT code, with a search for lower electronic states, 2 runs (64 to 67 atoms): 214 to 235 s each on 16 vCPUs (AMD EPYC).", "RPBE single point in our DFT code, with a search for lower electronic states, 2 runs (64 to 67 atoms): 291 to 316 s each on 16 vCPUs (AMD EPYC, Intel Xeon).", "rev-vdW-DF2 single point of a molecule in our DFT code, with a search for lower electronic states (3 atoms): 11 s on 8 vCPUs (AMD EPYC).", "RPBE single point of a molecule in our DFT code, with a search for lower electronic states (3 atoms): 6 s on 8 vCPUs (AMD EPYC).", "rev-vdW-DF2 single points on 3 structures in our DFT code, with a search for lower electronic states (67 atoms): 714 s on 16 vCPUs (AMD EPYC).", "RPBE single points on 3 structures in our DFT code, with a search for lower electronic states (67 atoms): 755 s on 16 vCPUs (AMD EPYC).", "r²SCAN+rVV10 force constants by finite differences in our DFT code, 4 runs (64 to 67 atoms): 503 to 1,395 s each on 16 vCPUs (AMD EPYC, Intel Xeon).", "r²SCAN+rVV10 force constants by finite differences in our DFT code (3 atoms): 35 s on 8 vCPUs (AMD EPYC)."]}